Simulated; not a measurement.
{"formula": "Cu8SiSe6", "space_group": "Pmn2_1", "property": "spin–orbit splittings at the band edges", "method": {"name": "r²SCAN with spin–orbit coupling", "program": "dft", "known_error": "In our tests on 11 semiconductors with no atom heavier than tellurium, r²SCAN's split-off energies were typically 5% under the measured ones (in Carrier and Wei, arXiv:cond-mat/0403409), while its gaps are usually too narrow, and its spin splittings have had only one test against measurement (Sakano et al., arXiv:1205.3005)."}, "notes": ["The bands, and so the gap, were made self-consistent with spin–orbit coupling, with no atom moved.", "The remaining notes are on the crystal's structure and ground state.", "r²SCAN puts Cu's and Ag's filled d levels too high, so such a compound's gap is typically 0.6 to 1.1 eV too narrow, and can close."], "caution": "Some of these results are doubtful; see the notes after them.", "structure": {"cell": {"a": 7.23, "b": 7.201, "c": 10.213}, "sites": [["Cu", "2a", 0, 0.0866, 0], ["Cu", "2a", 0, 0.2516, 0.442], ["Cu", "4b", 0.2176, 0.601, 0.8134], ["Cu", "4b", 0.1886, 0.6492, 0.1274], ["Cu", "4b", 0.1868, 0.0032, 0.2069], ["Si", "2a", 0, 0.7547, 0.4762], ["Se", "2a", 0, 0.2838, 0.207], ["Se", "2a", 0, 0.5035, 0.6096], ["Se", "2a", 0, 0.7589, 0.9555], ["Se", "2a", 0, 1.0077, 0.6029], ["Se", "4b", 0.2396, 0.2519, 0.8557]], "relaxed_in": "r²SCAN", "starting_structure": "a measured one from the Crystallography Open Database"}, "values": {"r²SCAN_gap_without_the_coupling_eV": 0.59, "r²SCAN_gap_with_the_coupling_eV": 0.58, "valence_top_at": "Γ", "conduction_bottom_at": "Γ", "valence_spin_splitting_meV": 0, "valence_spin_splitting_coefficient_α_eV_Å": 0.19, "conduction_spin_splitting_meV": 0, "conduction_spin_splitting_coefficient_α_eV_Å": 0.1}, "measured": ["Measured on Cu8SiSe6 (phase matching PDF 00-039-1200, Pmn21): band gap 1.33 eV (film, photoluminescence)."], "ground_state": {"method": "r²SCAN", "program": "dft", "energy_above_hull_meV_per_atom": 74, "magnetic_order": "none"}, "notes_on_the_results": {"notes": ["r²SCAN's gap with the coupling, 0.58 eV, is well under HSE06's with spin–orbit coupling, 1.28, which can make the spin splittings many times too large.", "Without the coupling, neither edge is a threefold level that lies clear of the other bands, so no split-off energy is given.", "Spins at the valence edge: the band's two branches lie within 1 meV of each other. Near Γ they part by 2αk, with a linear coefficient α of 0.19 eV Å along [0 1 0] and next to nothing across it. The spins keep mostly to one axis, along [1 0 0]. Their component along it makes up 97% of their squared length, with each direction of k weighted by its splitting squared. Rashba's pattern makes up 67% of the spins' squared length, with the same weights.", "Spins at the conduction edge: the band's two branches lie within 1 meV of each other. Near Γ they part by 2αk, with a linear coefficient α of 0.10 eV Å along [0 1 0], 0.08 along [1 0 0], and next to nothing at right angles to both. The spins circle round the point at right angles to k, in Rashba's pattern. Their component along any one axis makes up at most 58% of their squared length, with each direction of k weighted by its splitting squared. Rashba's pattern makes up 99% of the spins' squared length, with the same weights."]}, "run_times": {"this_property": ["r²SCAN+SOC single point with band energies (30 atoms, 36 k-points, with a search for the band edges over many further k-points): 4.4 min on 16 vCPUs (AMD EPYC)."]}}